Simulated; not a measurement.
{"series": "the step H in the N vacancy → the vacancy + H on a nearby anion, in a cell of charge +2, at the N vacancy of amorphous Si₃N₄ in a stack of Si₃N₄ on the polar faces of GaN, by its depth at interface 1, the Ga face, (0001), of GaN under Si₃N₄", "what_changes": "its depth, and with it the local bonds and strain, which differ from site to site", "about": "These values are gathered from the members' own records, and the series may have further members that aren't given here. A pair of members is compared in the methods that have both. The methods disagree on it if two put it in opposite orders, each by more than any stated margin, and it's otherwise too close to tell if one is within that margin. Signs are counted likewise. A percentage is null where the mean size is within the margin. Agreement between methods doesn't show that they're right.", "quantities": [{"quantity": "the barrier from the start, in eV", "methods_and_checks": ["Plane-wave PAW DFT, with waves that fade out about a cutoff of 510 eV and end at 561, the one k-point (¼, ¼, ¼) and 0.01 eV of Gaussian smearing. A learned potential proposed each route, and r²SCAN and HSE06 each relaxed its ends and its elastic band, unless a member's note says otherwise. The other hybrids are single points on HSE06's path, and the other functionals on r²SCAN's. Each member has its own lowest route, so the partner atoms can differ, as well as what the series changes. A route has a start and an end. Each is this route's own local minimum, with the reactants or the products side by side, and their lowest form can lie well under it. Against 10 measured activation energies of H₂'s reaction with dangling bonds and of the H's loss, with zero-point terms, HSE06 was 0.35 eV off on average (16% of their size). That missed our marks, but beat predicting no change between like cases. The others' mean misses were: HISS 0.36 eV (17%), r²SCAN 0.39 eV (18%). At the Si and Ge of a channel, its barriers counted from H₂ in the gas were on average 0.33 eV too low (21%), and its energies to free an H atom 0.48 eV too high (18%). Some of the measured barriers count from H₂ dissolved in the oxide, which could move that first error by 0.1 eV (6%) either way. Those are all in Si, SiGe, SiC or SiO₂, and no other material's, passivant's or step's energy was checked."], "members": [{"member": "at a depth of 1.2 Å (N253, which was bonded to two Si and one Ga)", "note": "In HSE06 and r²SCAN the top still has the end's bonds unstretched. They change between other images, where a top of their own wasn't climbed, and could be higher. In HSE06 the path passes a well of at least 0.64 eV, so it is more than one step, and only one of its tops was climbed. In r²SCAN the path passes a well of at least 0.50 eV, so it is more than one step, and only one of its tops was climbed. In r²SCAN another route's end, with the products placed otherwise, lies 0.27 eV under this one's, so the barrier from there is that much higher.", "HSE06": 2.55, "HISS": 2.61, "r²SCAN": 2.5}, {"member": "at a depth of 1.5 Å (N240, which was bonded to two Si and one Ga)", "HSE06": 1.51, "HISS": 1.65, "r²SCAN": 1.37}, {"member": "at a depth of 3.4 Å (N262, which was bonded to three Si)", "note": "In r²SCAN another route's start, with the reactants placed otherwise, lies 0.13 eV under this one's, so the barrier from there is that much higher.", "HSE06": 1.53, "HISS": 1.8, "r²SCAN": 1.5}], "agreement": {"margin": 0.05, "all methods": {"on_each_member's_sign": {"agree": 3, "disagree": 0}, "on_each_pair's_order": {"agree": 2, "disagree": 0, "too_close_to_tell": 1}}, "HISS against HSE06": {"on_each_member's_sign": {"agree": 3, "disagree": 0}, "on_each_pair's_order": {"agree": 2, "disagree": 0, "too_close_to_tell": 1}, "mean_difference": 0.157, "mean_absolute_difference_as_percent_of_the_mean_size": 8.4, "mean_absolute_difference_in_changes_between_members_as_percent_of_their_mean_size": 20.2}, "r²SCAN against HSE06": {"on_each_member's_sign": {"agree": 3, "disagree": 0}, "on_each_pair's_order": {"agree": 2, "disagree": 0, "too_close_to_tell": 1}, "mean_difference": -0.0733, "mean_absolute_difference_as_percent_of_the_mean_size": 3.9, "mean_absolute_difference_in_changes_between_members_as_percent_of_their_mean_size": 10.6}}}, {"quantity": "the reverse barrier, in eV", "methods_and_checks": ["Plane-wave PAW DFT, with waves that fade out about a cutoff of 510 eV and end at 561, the one k-point (¼, ¼, ¼) and 0.01 eV of Gaussian smearing. A learned potential proposed each route, and r²SCAN and HSE06 each relaxed its ends and its elastic band, unless a member's note says otherwise. The other hybrids are single points on HSE06's path, and the other functionals on r²SCAN's. Each member has its own lowest route, so the partner atoms can differ, as well as what the series changes. A route has a start and an end. Each is this route's own local minimum, with the reactants or the products side by side, and their lowest form can lie well under it. Against 10 measured activation energies of H₂'s reaction with dangling bonds and of the H's loss, with zero-point terms, HSE06 was 0.35 eV off on average (16% of their size). That missed our marks, but beat predicting no change between like cases. The others' mean misses were: HISS 0.36 eV (17%), r²SCAN 0.39 eV (18%). At the Si and Ge of a channel, its barriers counted from H₂ in the gas were on average 0.33 eV too low (21%), and its energies to free an H atom 0.48 eV too high (18%). Some of the measured barriers count from H₂ dissolved in the oxide, which could move that first error by 0.1 eV (6%) either way. Those are all in Si, SiGe, SiC or SiO₂, and no other material's, passivant's or step's energy was checked."], "members": [{"member": "at a depth of 1.2 Å (N253, which was bonded to two Si and one Ga)", "note": "In HSE06 and r²SCAN the top still has the end's bonds unstretched. They change between other images, where a top of their own wasn't climbed, and could be higher. In HSE06 the path passes a well of at least 0.64 eV, so it is more than one step, and only one of its tops was climbed. In r²SCAN the path passes a well of at least 0.50 eV, so it is more than one step, and only one of its tops was climbed. In r²SCAN another route's end, with the products placed otherwise, lies 0.27 eV under this one's, so the barrier from there is that much higher.", "HSE06": 2.43, "HISS": 2.39, "r²SCAN": 2.39}, {"member": "at a depth of 1.5 Å (N240, which was bonded to two Si and one Ga)", "HSE06": 2.31, "HISS": 2.53, "r²SCAN": 2.14}, {"member": "at a depth of 3.4 Å (N262, which was bonded to three Si)", "note": "In r²SCAN another route's start, with the reactants placed otherwise, lies 0.13 eV under this one's, so the barrier from there is that much higher.", "HSE06": 1.91, "HISS": 2.1, "r²SCAN": 1.78}], "agreement": {"margin": 0.05, "all methods": {"on_each_member's_sign": {"agree": 3, "disagree": 0}, "on_each_pair's_order": {"agree": 2, "disagree": 1}}, "HISS against HSE06": {"on_each_member's_sign": {"agree": 3, "disagree": 0}, "on_each_pair's_order": {"agree": 2, "disagree": 1}, "mean_difference": 0.123, "mean_absolute_difference_as_percent_of_the_mean_size": 6.8, "mean_absolute_difference_in_changes_between_members_as_percent_of_their_mean_size": 50.0}, "r²SCAN against HSE06": {"on_each_member's_sign": {"agree": 3, "disagree": 0}, "on_each_pair's_order": {"agree": 3, "disagree": 0}, "mean_difference": -0.113, "mean_absolute_difference_as_percent_of_the_mean_size": 5.1, "mean_absolute_difference_in_changes_between_members_as_percent_of_their_mean_size": 25.0}}}, {"quantity": "the reaction energy, in eV", "methods_and_checks": ["Plane-wave PAW DFT, with waves that fade out about a cutoff of 510 eV and end at 561, the one k-point (¼, ¼, ¼) and 0.01 eV of Gaussian smearing. A learned potential proposed each route, and r²SCAN and HSE06 each relaxed its ends and its elastic band, unless a member's note says otherwise. The other hybrids are single points on HSE06's path, and the other functionals on r²SCAN's. Each member has its own lowest route, so the partner atoms can differ, as well as what the series changes. A route has a start and an end. Each is this route's own local minimum, with the reactants or the products side by side, and their lowest form can lie well under it. Against 10 measured activation energies of H₂'s reaction with dangling bonds and of the H's loss, with zero-point terms, HSE06 was 0.35 eV off on average (16% of their size). That missed our marks, but beat predicting no change between like cases. The others' mean misses were: HISS 0.36 eV (17%), r²SCAN 0.39 eV (18%). At the Si and Ge of a channel, its barriers counted from H₂ in the gas were on average 0.33 eV too low (21%), and its energies to free an H atom 0.48 eV too high (18%). Some of the measured barriers count from H₂ dissolved in the oxide, which could move that first error by 0.1 eV (6%) either way. Those are all in Si, SiGe, SiC or SiO₂, and no other material's, passivant's or step's energy was checked."], "members": [{"member": "at a depth of 1.2 Å (N253, which was bonded to two Si and one Ga)", "note": "In HSE06 and r²SCAN the top still has the end's bonds unstretched. They change between other images, where a top of their own wasn't climbed, and could be higher. In HSE06 the path passes a well of at least 0.64 eV, so it is more than one step, and only one of its tops was climbed. In r²SCAN the path passes a well of at least 0.50 eV, so it is more than one step, and only one of its tops was climbed. In r²SCAN another route's end, with the products placed otherwise, lies 0.27 eV under this one's, so the barrier from there is that much higher.", "HSE06": 0.12, "HISS": 0.22, "r²SCAN": 0.12}, {"member": "at a depth of 1.5 Å (N240, which was bonded to two Si and one Ga)", "HSE06": -0.8, "HISS": -0.88, "r²SCAN": -0.77}, {"member": "at a depth of 3.4 Å (N262, which was bonded to three Si)", "note": "In r²SCAN another route's start, with the reactants placed otherwise, lies 0.13 eV under this one's, so the barrier from there is that much higher.", "HSE06": -0.38, "HISS": -0.31, "r²SCAN": -0.29}], "agreement": {"margin": 0.05, "all methods": {"on_each_member's_sign": {"agree": 3, "disagree": 0}, "on_each_pair's_order": {"agree": 3, "disagree": 0}}, "HISS against HSE06": {"on_each_member's_sign": {"agree": 3, "disagree": 0}, "on_each_pair's_order": {"agree": 3, "disagree": 0}, "mean_difference": 0.03, "mean_absolute_difference_as_percent_of_the_mean_size": 19.2, "mean_absolute_difference_in_changes_between_members_as_percent_of_their_mean_size": 19.6}, "r²SCAN against HSE06": {"on_each_member's_sign": {"agree": 3, "disagree": 0}, "on_each_pair's_order": {"agree": 3, "disagree": 0}, "mean_difference": 0.04, "mean_absolute_difference_as_percent_of_the_mean_size": 9.2, "mean_absolute_difference_in_changes_between_members_as_percent_of_their_mean_size": 9.8}}}]}